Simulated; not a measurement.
{"formula": "ZnInGaO4", "space_group": "R3m", "property": "a dopant's or impurity's charge states, levels and formation energy", "of": {"defect": "Re on In's site"}, "series": ["Guests on In's site in ZnInGaO4 (R3m)", "Re on In's site in different crystals"], "results": {"r²SCAN": {"method": {"name": "r²SCAN supercell at one k-point, searched from several starting structures in PBEsol, corrected for its size, and set against HSE06's band edges", "program": "VASP 6.6.1 for the supercells and the alignment of the band edges, and our DFT code for the host's permittivities, gap in HSE06 and competing phases, with our own scripts for the search, the relaxations and the size correction", "known_error": "As it's run here, against 33 measured levels of 4d and 5d metals on a site (21 in Si or Ge), this method was 0.18 eV off on average, or 14% of the gap (35% at worst), and mostly too high, where guessing mid-gap is 26% off. Any that it didn't find in the gap (5) count as at its edge. That passed our mark. The tests of the method as it's run here weren't blind: the calculation, and our rules for which values count, were refined after results on those cases had been seen, though nothing was fitted to them. Formation energies were checked only for 8 interstitial 3d metals in Si, and were 0.43 eV (16%) from measured ones on average, and mostly too low.", "formation_energies": "They are VASP's, all lowered by 0.19 eV, which is our DFT code's difference from it on single points at a charge of +1, each with its own elements. That is because VASP's PAW files here are lighter. At a charge of +4 the shifted energy still lies about 0.52 eV above our DFT code's."}, "values": {"host_band_gap_in_HSE06_eV": 3.03, "stable_charges": [4, 3, 2, 1, 0], "further_charges_may_be_stable": true, "transition_levels": [{"charges": "+4/+3", "above_valence_band_eV": 0.47, "below_conduction_band_eV": 2.56}, {"charges": "+3/+2", "above_valence_band_eV": 1.0, "below_conduction_band_eV": 2.03}, {"charges": "+2/+1", "above_valence_band_eV": 1.5, "below_conduction_band_eV": 1.52}, {"charges": "+1/0", "above_valence_band_eV": null, "below_conduction_band_eV": null}], "formation_energy_with_fermi_level_at_valence_band_top_eV": {"+3": -4.31, "+2": -3.31, "+1": -1.81, "0": null}, "formation_energy_with_fermi_level_in_mid_gap_eV": -0.3, "growth_for_these_energies": {"favours_the_defect": "most", "chemical_potentials_from_elements_at_0_K_eV": {"Re": 0.0, "In": -0.93}, "in_equilibrium_with": ["the phases into which the crystal would decompose, in its place", "elemental Re", "solid ReO₂ from the Materials Project", "solid In₂O₃ from the Materials Project"]}, "unpaired_electrons": {"+4": 0, "+3": 1, "+2": 2, "+1": 3}, "capture_of_a_carrier": {"charge_before": 2, "captures": "electron", "zero_phonon_line_eV": 1.52, "relaxation_energy_eV": 0.77, "mean_phonon_energy_meV": 67, "huang_rhys_factor": 11.4, "classical_barrier_to_nonradiative_capture_eV": 0.19, "emission_peak_if_radiative_eV": 0.76, "emission_width_at_300_K_eV": 0.58}}, "bader_charges": {"method": "Bader's partition of r²SCAN's density in our DFT code, on VASP's structures and spins, in units of e. They are usually much smaller than formal charges.", "by_the_cell's_charge": {"+4": {"guest": 3.09, "atom_that_it_replaces": 1.96, "nearest_neighbours": [{"element": "O", "count": 6, "mean_charge": -1.14, "in_the_perfect_crystal": -1.31}]}, "+3": {"guest": 2.87, "atom_that_it_replaces": 1.96, "nearest_neighbours": [{"element": "O", "count": 6, "mean_charge": -1.18, "in_the_perfect_crystal": -1.31}]}, "+2": {"guest": 2.6, "atom_that_it_replaces": 1.96, "nearest_neighbours": [{"element": "O", "count": 6, "mean_charge": -1.22, "in_the_perfect_crystal": -1.31}]}, "+1": {"guest": 2.27, "atom_that_it_replaces": 1.96, "nearest_neighbours": [{"element": "O", "count": 6, "mean_charge": -1.26, "in_the_perfect_crystal": -1.31}]}}}, "second_code": {"method": "Our DFT code repeated the stable states in r²SCAN as single points on VASP's structures and spins, with its own PAW files and its own energies of the elements. It then searched each for a lower electronic state, with the spin free and the atoms held. The structures, the band edges, any change in a larger supercell and any hydrogen-like estimate are taken from the first calculation, so those aren't checked.", "levels_above_valence_band": {"(+4/+3)": {"VASP_eV": 0.47, "dft_eV": 0.66, "difference_as_percent_of_the_gap": 6.4}, "(+3/+2)": {"VASP_eV": 1.0, "dft_eV": 1.17, "difference_as_percent_of_the_gap": 5.7}, "(+2/+1)": {"VASP_eV": 1.5, "dft_eV": 1.66, "difference_as_percent_of_the_gap": 5.1}}, "formation_energy_from_the_elements_in_mid_gap": {"dft_eV": 0.64, "difference_as_percent": -22.9}, "search_by_charge": {"+4": "It found no state more than 0.05 eV lower.", "+3": "It found no state more than 0.05 eV lower.", "+2": "It found no state more than 0.05 eV lower.", "+1": "It found no state more than 0.05 eV lower."}}, "g0w0": {"method": "Our DFT code ran G₀W₀ from r²SCAN, without spin–orbit coupling, on the host's own cell, with a k-mesh of 9×9×3, and on the defect's closed shells, with the supercell's 63 sites and one k-point. A closed shell's quasiparticle gives the level with the atoms held, and our own code corrects that for the cell's size, taking its charge as a point. VASP's energy of the relaxation that follows is added where an electron leaves, and subtracted where one arrives. A level that takes several electrons at once is the mean of its steps. These levels weren't converged in the cell's size or checked against measurements, and a d or f level can depend strongly on the functional from which G₀W₀ starts.", "host's_gap_eV": 3.63, "levels": {"(+4/+3)": {"r²SCAN's_level_as_percent_of_HSE06's_gap": 15, "G₀W₀'s_level_above_its_valence_band_eV": 0.63, "as_percent_of_its_gap": 17, "steps": [{"from_charge": 4, "to_charge": 3, "G₀W₀'s_level_with_the_atoms_held_eV": 1.28, "r²SCAN's_relaxation_energy_eV": 0.65}]}}}}, "HSE06": {"method": {"name": "HSE06 supercell at one k-point, with the atoms relaxed from where r²SCAN left them after a search in PBEsol, and corrected for its size", "program": "Our DFT code, after the semilocal runs in VASP 6.6.1, with our own scripts for the search, the relaxations and the size correction", "known_error": "As it's run here, against 33 measured levels of 4d and 5d metals on a site (21 in Si or Ge), this method was 0.12 eV off on average, or 10% of the gap (32% at worst), and mostly too high, where guessing mid-gap is 26% off. Any that it didn't find in the gap (6) count as at its edge. That passed our mark. The tests of the method as it's run here weren't blind: the calculation, and our rules for which values count, were refined after results on those cases had been seen, though nothing was fitted to them."}, "values": {"host_band_gap_eV": 3.06, "stable_charges": [4, 3, 2, 1, 0], "further_charges_may_be_stable": true, "transition_levels": [{"charges": "+4/+3", "above_valence_band_eV": 0.45, "below_conduction_band_eV": 2.61}, {"charges": "+3/+2", "above_valence_band_eV": 0.99, "below_conduction_band_eV": 2.07}, {"charges": "+2/+1", "above_valence_band_eV": 1.51, "below_conduction_band_eV": 1.55}, {"charges": "+1/0", "above_valence_band_eV": null, "below_conduction_band_eV": null}], "capture_of_a_carrier": {"charge_before": 2, "captures": "electron", "zero_phonon_line_eV": 1.55, "relaxation_energy_eV": 0.94, "mean_phonon_energy_meV": 73, "huang_rhys_factor": 12.8, "classical_barrier_to_nonradiative_capture_eV": 0.1, "emission_peak_if_radiative_eV": null, "emission_width_at_300_K_eV": null}}}, "DD-RSH-CAM": {"method": {"name": "DD-RSH-CAM supercell at one k-point, with the atoms relaxed from where r²SCAN left them after a search in PBEsol, and corrected for its size", "program": "Our DFT code, after the semilocal runs in VASP 6.6.1, with our own scripts for the search, the relaxations and the size correction", "known_error": "As it's run here, against 31 measured levels of 4d and 5d metals on a site (21 in Si or Ge), this method was 0.17 eV off on average, or 13% of the gap (32% at worst), and mostly too high, where guessing mid-gap is 25% off. Any that it didn't find in the gap (6) count as at its edge. That passed our mark. It gave no value for 2 more. The tests of the method as it's run here weren't blind: the calculation, and our rules for which values count, were refined after results on those cases had been seen, though nothing was fitted to them."}, "values": {"host_band_gap_eV": 4.49, "stable_charges": [4, 3, 2, 1, 0], "further_charges_may_be_stable": true, "transition_levels": [{"charges": "+4/+3", "above_valence_band_eV": 1.25, "below_conduction_band_eV": 3.24}, {"charges": "+3/+2", "above_valence_band_eV": 1.8, "below_conduction_band_eV": 2.69}, {"charges": "+2/+1", "above_valence_band_eV": 2.29, "below_conduction_band_eV": 2.2}, {"charges": "+1/0", "above_valence_band_eV": null, "below_conduction_band_eV": null}], "capture_of_a_carrier": {"charge_before": 1, "captures": "hole", "zero_phonon_line_eV": 2.29, "relaxation_energy_eV": 1.03, "mean_phonon_energy_meV": 70, "huang_rhys_factor": 14.7, "classical_barrier_to_nonradiative_capture_eV": 0.39, "emission_peak_if_radiative_eV": 1.26, "emission_width_at_300_K_eV": 0.67}}}}, "formation_energy_from_the_elements_in_mid_gap": {"about": "The guest comes from its element at 0 K, and any atom that it replaces returns to its own, so no compound limits their chemical potentials. The Fermi level is in the middle of HSE06's gap, and each method has its own lowest charge there. The elements have r²SCAN's structures and magnetic orders in each method, but for weak moments and moves worth under 0.05 eV, and any change that r²SCAN found in a larger supercell is added in each. Unless it's noted otherwise, the r²SCAN and rev-vdW-DF2 values are VASP's, shifted by our DFT code's difference from it on single points in r²SCAN. The HSE06 value comes from the same code and supercells as its levels, with no dispersion forces. The rev-vdW-DF2 value comes from single points in VASP on r²SCAN's structures and spins, at each charge within 0.5 eV of the lowest in r²SCAN. HSE06's and rev-vdW-DF2's formation energies haven't been checked against measurements. The charge in mid-gap is +1 in r²SCAN, +2 in rev-vdW-DF2.", "r²SCAN": {"program": "VASP, shifted towards our DFT code", "charge": 1, "energy_eV": 0.64}, "HSE06": {"no_value": "It isn't settled in this method."}, "rev-vdW-DF2": {"program": "VASP, shifted towards our DFT code", "charge": 2}}, "explaining_quantities": {"about": "These are for the first supercell, and the charges that came out stable, except those whose energy is only an estimate. Each functional relaxes from the last one's structure, and stops once it's predicted to gain under 8 meV more (16 in r²SCAN, after its first step), so distances may be a few hundredths of an Å off its own minimum, or still the last one's. One k-point can split bonds that should be equal, by as much as 6% for a soft centre in a narrow gap, and so a splitting of that size doesn't show a real distortion. A guest's move off its site may be false too. Orbitals are Kohn–Sham ones at the supercell's one k-point, which misses the band edges, and count from that functional's own valence-band top with no correction for the cell's charge, so they aren't transition levels. The nearest atoms needn't all be bonded.", "host_band_edges_on_r²SCAN's_structure_with_the_mean_potentials_aligned": {"r²SCAN": {"valence_band_top_eV": 0.0, "conduction_band_bottom_eV": 1.76}, "HSE06": {"valence_band_top_eV": -0.96, "conduction_band_bottom_eV": 2.07}}, "host_static_permittivity_in_r²SCAN_principal_values": [9.4, 9.4, 13.0], "r²SCAN": {"moments_and_shares": "within VASP's atomic spheres", "nearest_atoms_of_the_replaced_atom_Å": {"O": [2.18, 2.19, 2.19, 2.19, 2.19, 2.19]}, "by_charge": {"+4": {"nearest_atoms_Å": {"O": [1.87, 1.88, 1.88, 1.93, 1.93, 1.97]}, "guest_off_its_site_Å": 0.12, "largest_move_of_a_host_atom_Å": 0.33, "the_cell's_moment_μB": 0, "highest_filled_orbital": {"eV": -0.15, "percent_on_the_guest": 0}, "lowest_empty_orbital": {"eV": 0.92, "percent_on_the_guest": 59}}, "+3": {"nearest_atoms_Å": {"O": [1.92, 1.94, 1.95, 1.96, 1.98, 2.0]}, "guest_off_its_site_Å": 0.05, "largest_move_of_a_host_atom_Å": 0.28, "the_cell's_moment_μB": 1, "moment_on_the_guest_μB": 0.81, "highest_filled_orbital": {"eV": 0.48, "percent_on_the_guest": 55}, "lowest_empty_orbital": {"eV": 1.06, "percent_on_the_guest": 63}}, "+2": {"nearest_atoms_Å": {"O": [1.98, 1.98, 1.99, 1.99, 2.05, 2.06]}, "guest_off_its_site_Å": 0.01, "largest_move_of_a_host_atom_Å": 0.23, "the_cell's_moment_μB": 2, "moment_on_the_guest_μB": 1.68, "highest_filled_orbital": {"eV": 0.6, "percent_on_the_guest": 61}, "lowest_empty_orbital": {"eV": 1.21, "percent_on_the_guest": 66}}, "+1": {"nearest_atoms_Å": {"O": [2.07, 2.07, 2.07, 2.07, 2.07, 2.07]}, "guest_off_its_site_Å": 0.0, "largest_move_of_a_host_atom_Å": 0.13, "the_cell's_moment_μB": 3, "moment_on_the_guest_μB": 2.56, "highest_filled_orbital": {"eV": 0.84, "percent_on_the_guest": 66}, "lowest_empty_orbital": {"eV": 2.71, "percent_on_the_guest": 1}}}}, "HSE06": {"moments_and_shares": "Hirshfeld's and Voronoi's, in our DFT code", "nearest_atoms_of_the_replaced_atom_Å": {"O": [2.18, 2.18, 2.18, 2.18, 2.19, 2.19]}, "by_charge": {"+4": {"nearest_atoms_Å": {"O": [1.83, 1.85, 1.85, 1.9, 1.9, 1.95]}, "guest_off_its_site_Å": 0.12, "largest_move_of_a_host_atom_Å": 0.36, "the_cell's_moment_μB": 0, "highest_filled_orbital": {"eV": -0.15, "percent_on_the_guest": 0}, "lowest_empty_orbital": {"eV": 2.41, "percent_on_the_guest": 49}}, "+3": {"nearest_atoms_Å": {"O": [1.84, 1.87, 1.94, 1.96, 1.99, 2.01]}, "guest_off_its_site_Å": 0.08, "largest_move_of_a_host_atom_Å": 0.36, "the_cell's_moment_μB": 1, "moment_on_the_guest_μB": 0.75, "highest_filled_orbital": {"eV": 0.65, "percent_on_the_guest": 44}, "lowest_empty_orbital": {"eV": 2.6, "percent_on_the_guest": 52}}, "+2": {"nearest_atoms_Å": {"O": [1.95, 1.95, 1.96, 1.96, 2.03, 2.04]}, "guest_off_its_site_Å": 0.01, "largest_move_of_a_host_atom_Å": 0.25, "the_cell's_moment_μB": 2, "moment_on_the_guest_μB": 1.54, "highest_filled_orbital": {"eV": 0.99, "percent_on_the_guest": 50}, "lowest_empty_orbital": {"eV": 2.85, "percent_on_the_guest": 56}}, "+1": {"nearest_atoms_Å": {"O": [2.05, 2.05, 2.05, 2.05, 2.05, 2.05]}, "guest_off_its_site_Å": 0.0, "largest_move_of_a_host_atom_Å": 0.14, "the_cell's_moment_μB": 3, "moment_on_the_guest_μB": 2.38, "highest_filled_orbital": {"eV": 1.27, "percent_on_the_guest": 56}, "lowest_empty_orbital": {"eV": 4.03, "percent_on_the_guest": 1}}}}, "DD-RSH-CAM": {"moments_and_shares": "Hirshfeld's and Voronoi's, in our DFT code", "nearest_atoms_of_the_replaced_atom_Å": {"O": [2.18, 2.18, 2.18, 2.18, 2.19, 2.19]}, "by_charge": {"+4": {"nearest_atoms_Å": {"O": [1.81, 1.84, 1.84, 1.89, 1.9, 1.94]}, "guest_off_its_site_Å": 0.14, "largest_move_of_a_host_atom_Å": 0.38, "the_cell's_moment_μB": 0, "highest_filled_orbital": {"eV": -0.14, "percent_on_the_guest": 0}, "lowest_empty_orbital": {"eV": 3.9, "percent_on_the_guest": 50}}, "+3": {"nearest_atoms_Å": {"O": [1.81, 1.84, 1.93, 1.95, 1.99, 2.02]}, "guest_off_its_site_Å": 0.08, "largest_move_of_a_host_atom_Å": 0.4, "the_cell's_moment_μB": 1, "moment_on_the_guest_μB": 0.79, "highest_filled_orbital": {"eV": 0.72, "percent_on_the_guest": 42}, "lowest_empty_orbital": {"eV": 4.22, "percent_on_the_guest": 52}}, "+2": {"nearest_atoms_Å": {"O": [1.94, 1.94, 1.96, 1.96, 2.02, 2.03]}, "guest_off_its_site_Å": 0.01, "largest_move_of_a_host_atom_Å": 0.25, "the_cell's_moment_μB": 2, "moment_on_the_guest_μB": 1.59, "highest_filled_orbital": {"eV": 1.07, "percent_on_the_guest": 48}, "lowest_empty_orbital": {"eV": 4.37, "percent_on_the_guest": 57}}, "+1": {"nearest_atoms_Å": {"O": [2.04, 2.04, 2.04, 2.05, 2.05, 2.05]}, "guest_off_its_site_Å": 0.0, "largest_move_of_a_host_atom_Å": 0.14, "the_cell's_moment_μB": 3, "moment_on_the_guest_μB": 2.46, "highest_filled_orbital": {"eV": 1.34, "percent_on_the_guest": 54}, "lowest_empty_orbital": {"eV": 5.51, "percent_on_the_guest": 1}}}}}, "structure": {"host": {"relaxed_in": "r²SCAN", "relaxed_by": "our DFT code", "cell": {"a": 3.311, "c": 25.765}, "sites": [["Zn", "3a", 0, 0, 0], ["In", "3a", 0, 0, 0.2157], ["Ga", "3a", 0, 0, 0.4317], ["O", "3a", 0, 0, 0.0977], ["O", "3a", 0, 0, 0.3553], ["O", "3a", 0, 0, 0.5074], ["O", "3a", 0, 0, 0.9235]], "starting_structure": "a calculated one from the Materials Project"}, "defect_in_r²SCAN": {"supercell_vectors_Å": [[-4.966, -8.601, 0.0], [4.966, -8.601, 0.0], [-1.655, -4.779, 8.588]], "the_16_nearest_atoms_from_the_guest_by_charge_Å": {"+4": [["O", -1.37, 0.79, 0.99], ["O", 0.03, -1.61, 0.96], ["O", 1.41, 0.78, 0.96], ["O", 0.01, 1.58, -1.12], ["O", -1.36, -0.8, -1.12], ["O", 1.4, -0.81, -1.13], ["O", 0.01, 0.0, -3.32], ["In", -1.65, 2.91, -0.19], ["In", -3.35, -0.03, -0.19], ["In", -1.67, -2.9, -0.16], ["In", 1.68, 2.9, -0.17], ["In", 1.71, -2.89, -0.21], ["In", 3.36, -0.04, -0.21], ["O", 0.05, -0.03, 3.53], ["Zn", 1.68, 0.92, 3.0], ["Zn", 0.04, -1.92, 3.0]], "+3": [["O", 0.02, -1.65, 0.98], ["O", 1.46, 0.82, 0.98], ["O", -1.44, 0.83, 1.01], ["O", 0.0, 1.64, -1.07], ["O", -1.44, -0.83, -1.07], ["O", 1.46, -0.83, -1.08], ["O", 0.0, 0.0, -3.23], ["In", -3.34, -0.01, -0.1], ["In", -1.67, 2.9, -0.1], ["In", -1.68, -2.9, -0.1], ["In", 1.68, 2.9, -0.09], ["In", 3.36, -0.02, -0.12], ["In", 1.7, -2.89, -0.13], ["Zn", 1.66, 0.93, 3.01], ["Zn", 0.03, -1.9, 3.02], ["O", 0.04, -0.02, 3.57]], "+2": [["O", 1.49, 0.81, 1.01], ["O", 0.04, -1.7, 1.01], ["O", -0.04, 1.69, -1.05], ["O", -1.48, -0.81, -1.05], ["O", -1.54, 0.89, 1.03], ["O", 1.53, -0.89, -1.06], ["O", 0.01, 0.0, -3.17], ["In", -1.68, 2.88, -0.03], ["In", -3.33, 0.01, -0.03], ["In", -1.67, -2.88, -0.04], ["In", 1.66, 2.89, -0.05], ["In", 1.69, -2.88, -0.06], ["In", 3.34, -0.02, -0.06], ["Zn", 1.64, 0.93, 3.03], ["Zn", 0.01, -1.89, 3.03], ["Zn", -1.65, 0.95, 3.06]], "+1": [["O", -1.55, -0.89, -1.04], ["O", 0.0, 1.79, -1.04], ["O", 0.01, -1.8, 1.02], ["O", 1.56, 0.89, 1.02], ["O", -1.55, 0.9, 1.03], ["O", 1.55, -0.9, -1.05], ["O", 0.0, 0.0, -3.13], ["In", -3.32, 0.0, -0.02], ["In", -1.66, 2.87, -0.02], ["In", -1.66, -2.88, -0.02], ["In", 1.66, 2.88, -0.02], ["In", 1.67, -2.87, -0.02], ["In", 3.33, -0.01, -0.02], ["Zn", 0.01, -1.9, 3.01], ["Zn", 1.65, 0.94, 3.01], ["Zn", -1.64, 0.94, 3.05]]}}}, "notes": {"on all the methods": ["Charges from +4 to −2 were calculated, in a supercell of 63 atoms whose images lie 9.9 Å apart. There, at one mean-value k-point, away from Γ, VASP relaxed 51 defect structures with PBEsol, and then, with r²SCAN, the best at each charge that the defect held. A relaxation stops, often at its first step in the second functional, once it is predicted to gain under 4 meV more in the first or 8 meV in the second (16 after its first step), and that gain is counted. One that runs out of steps may have up to 50 meV left. The size correction (after Kumagai and Oba) uses a static permittivity of 9.4 to 13.0 by axis. Of the structures in PBEsol, 16 began from random distortions, at charges of +4, +3, +2 and +1. Where PBEsol left other forms near the best there, the lowest few were relaxed in r²SCAN too. That stage found no clearly lower state that is counted.", "With r²SCAN, VASP also ran the states that are stable or nearly so in a larger supercell, of 175 atoms whose images lie 12.8 Å apart, but not every run there finished and came to rest. So they all keep the first cell's energies.", "Only the nearest neighbours are listed, so longer bonds may be left out.", "Every value leaves out spin–orbit coupling, which in r²SCAN narrows the host's gap by 0.02 eV (1%). It is strong in the 5d shell of Re, so any level or spin that involves that shell is less sure.", "The host was relaxed with its symmetry kept. On a coarser k-mesh that both codes took, VASP's gap with the supercell's PAW files differs from our DFT code's in HSE06 by −0.051 eV (−1.7%), and in DD-RSH-CAM by −0.065 eV (−1.5%). The conduction-band bottom is set by our DFT code's gap, so depths below it from VASP's cells would change by as much against VASP's own.", "DD-RSH-CAM's share of exact exchange comes from the electronic permittivity in r²SCAN, and wasn't made self-consistent. Fitted to the screening in the random-phase approximation on r²SCAN's bands, its inverse range is 1.45 Å⁻¹.", "The search can still miss a lower structure. In 91 settled defects of a random sample, twelve further random starting structures at each charge that they held lowered the least energy at some Fermi level by over 0.1 eV in 11, in r²SCAN's first supercell. The median of those falls was 0.4 eV (17% of the gap), and the largest 1.9 eV. Counting unstable charges too, 27 of 424 states fell by over 0.1 eV. This record's values include no such further random structures.", "To scale any error here, 0.1 eV is 3.3% of this crystal's gap in HSE06. The tests and other runs of ours that the methods' notes cite mostly used earlier builds of the programs."], "on r²SCAN": ["Aligned by the mean electrostatic potential, HSE06's valence-band top lies 0.96 eV below r²SCAN's, and its conduction-band bottom 0.32 eV above r²SCAN's, whose gap is 1.76 eV with the supercell's settings. Unless it is said below, a deep level stays put while those edges move, so its depth changes by that edge's shift.", "The level (+1/0) isn't given: a further electron may well be held like the one before it, but this method can't show how deeply. It isn't known whether the defect can turn negative.", "At a charge of +4, it has 6 O at 1.87 to 1.97 Å, where In had 6 O at 2.19 Å. At a charge of +3, with one unpaired electron and 83% of the atoms' spin on one Re, it has 6 O at 1.92 to 2.00 Å, where In had 6 O at 2.19 Å. At a charge of +2, with two unpaired electrons and 86% of the atoms' spin on one Re, it has 6 O at 1.98 to 2.06 Å, where In had 6 O at 2.19 Å. At a charge of +1, with three unpaired electrons and 88% of the atoms' spin on one Re, it has 6 O at 2.07 Å, where In had 6 O at 2.19 Å.", "These energies put the crystal 22 meV per atom above its competing phases of other formulas, which is within the functional's error, so it is taken as level with them, which narrows the chemical potentials' range or fixes them.", "At a charge of +2 the defect can capture an electron from the conduction-band bottom, which frees 1.52 eV. The atoms then move, by 1.4 amu^½ Å in mass-weighted distance, and give 0.77 eV to phonons, so the emission peaks at 0.76 eV. Of that relaxation, 0.29 eV is the correction for the cell's size, mostly for the ions' polarisation beyond it. The motion and its forces are only those within the cell. By the forces that set off that motion, the phonons' mean energy is 67 meV, and so the Huang–Rhys factor is 11. That makes the band 0.53 eV wide at half its height in the cold, and 0.58 eV at 300 K. The two states' parabolas cross 0.19 eV up, which is the classical barrier to capture without light. Any error in HSE06's gap passes into these energies. Stiff modes rule the phonons' mean energy, so the Huang–Rhys factor is a lower bound. This isn't the light of a transition within Re's own d or f shells, which wasn't calculated. In our tests of an earlier version of this method in GaN, emission peaks were 0.15 to 0.9 eV too low, or 4 to 26% of its gap.", "Where Re has a partly filled d or f shell, its levels are less sure, since r²SCAN misplaces such a shell.", "These further numbers aren't settled. By r²SCAN's own states, at +4, +3, +2, +1 and 0, (+1/0) lies 1.95 eV inside the conduction band.", "These numbers aren't settled, and are only for information. With the Fermi level at the valence-band top, the formation energy came out at 1.19 eV or less at a charge of 0. A bound isn't a run's energy, but that of the next charge with a weakly bound carrier added.", "O₂ is taken as no richer than at 1000 K and 1 bar, and all else is at 0 K. With the Fermi level less than 1.81 eV above the valence-band top its energy is below zero, so it would form until it had pushed the Fermi level back.", "The size correction reaches 2.4 eV, so the energy at a charge of +4 is less sure. The level (+4/+3) lies inside r²SCAN's own valence band, and would leave the gap if it moved with that edge to HSE06's. HSE06 often makes so wide a gap too narrow, by a few tenths of an eV or, in the widest, by over 2 eV, so levels may lie further from one edge or both than is given, and one just inside the true gap may be missed. The edges' error also passes into the formation energies of charged states, and of those with a shallow or localised carrier.", "The chemical potentials rest on energies at 0 K in r²SCAN, by our DFT code, of the elements, the host and any competing phases, each relaxed within its symmetry and searched for lower magnetic states in small cells. Those phases were picked from lists of known and predicted crystals by earlier calculations and learned potentials' estimates, so one may have been missed. Unmeasured cells that seem to be only the host with a little of the guest weren't counted."], "on HSE06": ["Our DFT code then relaxed the perfect cell and six of the defect's structures in HSE06, on the same lattice. The perfect cell's atoms moved by up to 0.01 Å, which gained 0.02 eV, and the defect's structures were given the same moves beforehand. The valence-band top and the gap of 3.06 eV are HSE06's by our DFT code for the crystal's own cell, whose atoms were relaxed likewise, but on a k-mesh and with its symmetry kept. That widened the gap by 0.03 eV.", "At each structure's end our DFT code searched for a lower electronic state, with the net spin free. The atoms were held in that search, so it can miss a state that is lower only once they have moved. At a charge of 0 it found a state 1.07 eV lower, with a net moment of 2.0 μB, which isn't counted, since a carrier is in a band or a wide orbital there, which gains too much by exchange with itself in so small a cell.", "As the Fermi level rises through the gap, the defect's charge goes from +4 to +3, then +2, then +1, then 0. (+4/+3) lies 0.45 eV above the valence-band top and 2.61 eV below the conduction-band bottom. (+3/+2) lies 0.99 eV above the valence-band top and 2.07 eV below the conduction-band bottom. (+2/+1) lies 1.51 eV above the valence-band top and 1.55 eV below the conduction-band bottom. (+1/0) isn't settled: at a charge of 0, a further electron may well be held like the one before it, but this method can't show by how much. It isn't known whether the defect can turn negative.", "Counting from the valence-band top, the study from r²SCAN's energies, in HSE06's gap of 3.03 eV on r²SCAN's structure, has (+4/+3) at 0.47 eV; (+3/+2) at 1.00 eV; (+2/+1) at 1.50 eV; (+1/0) not settled.", "At a charge of +4, it has 6 O at 1.83 to 1.95 Å, where In had 6 O at 2.18 Å. At a charge of +3, with one unpaired electron and 70% of the atoms' spin on one Re, it has 6 O at 1.84 to 2.01 Å, where In had 6 O at 2.18 Å. At a charge of +2, with two unpaired electrons and 77% of the atoms' spin on one Re, it has 6 O at 1.95 to 2.04 Å, where In had 6 O at 2.18 Å. At a charge of +1, with three unpaired electrons and 79% of the atoms' spin on one Re, it has 6 O at 2.05 Å, where In had 6 O at 2.18 Å.", "The defect's own relaxation in HSE06 gained 0.10 eV at +4, 0.15 eV at +3, 0.05 eV at +2, 0.03 eV at +1 and 0.03 eV at 0.", "At a charge of +2 the defect can capture an electron from the conduction-band bottom, which frees 1.55 eV. The atoms then move, by 1.5 amu^½ Å in mass-weighted distance, and give 0.94 eV to phonons, so the emission peaks at 0.61 eV. Of that relaxation, 0.30 eV is the correction for the cell's size, mostly for the ions' polarisation beyond it. The motion and its forces are only those within the cell. By the forces that set off that motion, the phonons' mean energy is 73 meV, and so the Huang–Rhys factor is 13. That makes the band 0.62 eV wide at half its height in the cold, and 0.66 eV at 300 K. The two states' parabolas cross 0.10 eV up, which is the classical barrier to capture without light. Any error in HSE06's gap passes into these energies. Stiff modes rule the phonons' mean energy, so the Huang–Rhys factor is a lower bound. This isn't the light of a transition within Re's own d or f shells, which wasn't calculated. By these energies so much of what the capture frees goes to phonons that it would hardly give light, so its peak and width are only for information. This hybrid's light, as it's calculated here, wasn't checked against measurement.", "Where Re has a partly filled d or f shell, its levels are less sure, since its starting structures and spins come from semilocal functionals, and a hybrid too can misplace such a shell.", "These further numbers aren't settled. Another state at a charge of 0 isn't counted, since some of the charge is in a band. If it is counted, then by HSE06's own states, at +4, +3, +2, +1 and 0, (+1/0) lies 0.66 eV inside the conduction band. The energy of so spread an electron depends on the cell. At its one k-point, the perfect crystal's lowest empty level lies 0.99 eV above the conduction-band bottom, and the electron gains up to 0.18 eV by exchange with itself.", "HSE06 often makes so wide a gap too narrow, by a few tenths of an eV or, in the widest, by over 2 eV, so levels may lie further from one edge or both than is given, and one just inside the true gap may be missed."], "on DD-RSH-CAM": ["Our DFT code then relaxed the perfect cell and six of the defect's structures in DD-RSH-CAM, on the same lattice. The perfect cell's atoms moved by up to 0.02 Å, which gained 0.06 eV, and the defect's structures were given the same moves beforehand. The valence-band top and the gap of 4.49 eV are DD-RSH-CAM's by our DFT code for the crystal's own cell, whose atoms were relaxed likewise, but on a k-mesh and with its symmetry kept. That widened the gap by 0.06 eV. DD-RSH-CAM's share of exact exchange falls from 100% at short range to 24% at long range, which is the inverse of the crystal's electronic permittivity, and is half way between at 0.3 Å.", "At each structure's end our DFT code searched for a lower electronic state, with the net spin free. The atoms were held in that search, so it can miss a state that is lower only once they have moved. At a charge of 0 it found a state 1.06 eV lower, with a net moment of 2.0 μB, which isn't counted, since a carrier is in a band or a wide orbital there, which gains too much by exchange with itself in so small a cell.", "As the Fermi level rises through the gap, the defect's charge goes from +4 to +3, then +2, then +1, then 0. (+4/+3) lies 1.25 eV above the valence-band top and 3.24 eV below the conduction-band bottom. (+3/+2) lies 1.80 eV above the valence-band top and 2.69 eV below the conduction-band bottom. (+2/+1) lies 2.29 eV above the valence-band top and 2.20 eV below the conduction-band bottom. (+1/0) isn't settled: at a charge of 0, a further electron may well be held like the one before it, but this method can't show by how much. It isn't known whether the defect can turn negative.", "Counting from the valence-band top, the study from r²SCAN's energies, in HSE06's gap of 3.0 eV, has (+4/+3) at 0.47 eV; (+3/+2) at 1.00 eV; (+2/+1) at 1.50 eV; (+1/0) not settled. That puts (+4/+3) 2.56 eV, (+3/+2) 2.03 eV and (+2/+1) 1.52 eV below HSE06's conduction-band bottom.", "At a charge of +4, it has 6 O at 1.81 to 1.94 Å, where In had 6 O at 2.18 Å. At a charge of +3, with one unpaired electron and 70% of the atoms' spin on one Re, it has 6 O at 1.81 to 2.02 Å, where In had 6 O at 2.18 Å. At a charge of +2, with two unpaired electrons and 80% of the atoms' spin on one Re, it has 6 O at 1.94 to 2.03 Å, where In had 6 O at 2.18 Å. At a charge of +1, with three unpaired electrons and 82% of the atoms' spin on one Re, it has 6 O at 2.05 Å, where In had 6 O at 2.18 Å.", "The defect's own relaxation in DD-RSH-CAM gained 0.23 eV at +4, 0.23 eV at +3, 0.07 eV at +2, 0.03 eV at +1 and 0.09 eV at 0.", "At a charge of +1 the defect can capture a hole from the valence-band top, which frees 2.29 eV. The atoms then move, by 1.5 amu^½ Å in mass-weighted distance, and give 1.03 eV to phonons, so the emission peaks at 1.26 eV. Of that relaxation, 0.37 eV is the correction for the cell's size, mostly for the ions' polarisation beyond it. The motion and its forces are only those within the cell. By the forces that set off that motion, the phonons' mean energy is 70 meV, and so the Huang–Rhys factor is 15. That makes the band 0.63 eV wide at half its height in the cold, and 0.67 eV at 300 K. The two states' parabolas cross 0.39 eV up, which is the classical barrier to capture without light. Any error in DD-RSH-CAM's gap passes into these energies. Stiff modes rule the phonons' mean energy, so the Huang–Rhys factor is a lower bound. This isn't the light of a transition within Re's own d or f shells, which wasn't calculated. This hybrid's light, as it's calculated here, wasn't checked against measurement.", "Where Re has a partly filled d or f shell, its levels are less sure, since its starting structures and spins come from semilocal functionals, and a hybrid too can misplace such a shell.", "These further numbers aren't settled. Another state at a charge of 0 isn't counted, since some of the charge is in a band. If it is counted, then by DD-RSH-CAM's own states, at +4, +3, +2, +1 and 0, (+1/0) lies 0.38 eV inside the conduction band. The energy of so spread an electron depends on the cell. At its one k-point, the perfect crystal's lowest empty level lies 1.03 eV above the conduction-band bottom, and the electron gains up to 0.48 eV by exchange with itself.", "In our tests on oxides of Zn, Cd or main-group metals, DD-RSH-CAM's gap was usually wider than the measured one, in nine of them by 0.7 eV on average. So this gap may be too wide, and levels may lie nearer one edge or both than is given."]}, "run_times": ["HSE06 single point, with a search for lower states, in our DFT code (63 atoms): 171 s on 8 vCPUs (AMD EPYC).", "HSE06 relaxation, with a search for lower states, in our DFT code (63 atoms): 124 s on 8 vCPUs (AMD EPYC).", "HSE06 band edges of the host in our DFT code (7 atoms): 11 s on 16 vCPUs (AMD EPYC).", "HSE06 relaxation of the host's own cell in our DFT code (7 atoms): 36 s on 8 vCPUs (AMD EPYC).", "HSE06 band edges of the host in our DFT code (7 atoms): 19 s on 8 vCPUs (AMD EPYC).", "HSE06 relaxation, with a search for lower states, in our DFT code, 6 runs (63 atoms): 16 to 47 s each on one H200.", "DD-RSH-CAM single point, with a search for lower states, in our DFT code (63 atoms): 296 s on 8 vCPUs (AMD EPYC).", "DD-RSH-CAM relaxation, with a search for lower states, in our DFT code (63 atoms): 214 s on 8 vCPUs (AMD EPYC).", "DD-RSH-CAM band edges of the host in our DFT code (7 atoms): 19 s on 16 vCPUs (AMD EPYC).", "DD-RSH-CAM relaxation of the host's own cell in our DFT code (7 atoms): 60 s on 8 vCPUs (AMD EPYC).", "DD-RSH-CAM band edges of the host in our DFT code (7 atoms): 63 s on 8 vCPUs (Intel Xeon).", "DD-RSH-CAM relaxation, with a search for lower states, in our DFT code, 3 runs (63 atoms): 31 to 48 s each on one H100.", "DD-RSH-CAM relaxation, with a search for lower states, in our DFT code, 3 runs (63 atoms): 36 to 76 s each on one H200.", "HSE06 single point, with a search for lower states, in our DFT code (63 atoms): 20 s on one H100.", "DD-RSH-CAM single point, with a search for lower states, in our DFT code (63 atoms): 54 s on one H100.", "HSE06 single point of a reference in our DFT code, 2 runs (1 to 2 atoms): 26 to 48 s each on 8 vCPUs (AMD EPYC).", "r²SCAN single point, with a search for lower states, in our DFT code, 5 runs (63 atoms): 30 to 95 s each on 8 vCPUs (AMD EPYC).", "r²SCAN single point of a reference in our DFT code, 2 runs (1 to 2 atoms): 4 to 6 s each on 8 vCPUs (AMD EPYC).", "G₀W₀ of the host in our DFT code (7 atoms): 39 s on 16 vCPUs (AMD EPYC).", "G₀W₀ of a doped supercell in our DFT code (63 atoms): 51 s on 16 vCPUs (AMD EPYC)."]}